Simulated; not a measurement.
{"formula": "SrAuGa3", "space_group": "I4mm", "property": "Mössbauer parameters", "of": {"nucleus": "197Au"}, "method": {"name": "r²SCAN", "program": "dft", "known_error": "Those of linear gold(I) were 11 to 38% too small, and those of square-planar gold(III) up to 1.9 mm/s off, most of all where the measured one is near zero."}, "notes": ["Spin–orbit coupling is left out, which can move the gradients at and beside Au. In our tests it moved some heavy elements' by next to nothing, and Bi's in Bi₂Se₃ by over half.", "The line was fitted to shifts from −1.47 to +2.45 mm/s, so one outside that range may be further off."], "structure": {"cell": {"a": 4.357, "c": 11.109}, "sites": [["Sr", "2a", 0, 0, 0], ["Au", "2a", 0, 0, 0.38], ["Ga", "2a", 0, 0, 0.6118], ["Ga", "4b", 0, 0.5, 0.2472]], "relaxed_in": "r²SCAN", "starting_structure": "a calculated one from the Open Quantum Materials Database"}, "values": {"sites": {"Au": {"isomer_shift_mm_per_s": null, "quadrupole_splitting_mm_per_s": -0.98, "Vzz_1e21_V_per_m2": -9.2, "asymmetry": 0, "Vzz_axis": "along c (towards a neighbouring Ga)"}}}, "ground_state": {"method": "r²SCAN", "program": "dft", "energy_above_hull_meV_per_atom": 6, "magnetic_order": "none"}, "notes_on_the_results": {"notes": ["The parameters are for atoms at rest. Velocities are for the γ ray of 77.3 keV. The splitting has the sign of eQVzz, for the ground level's tabulated quadrupole moment Q of +547 mb (Stone, IAEA, INDC(NDS)-0833, 2021).", "At Au the isomer shift comes out as +4.35 mm/s.", "By Löwdin's projections in the DFT code, Au's d orbitals hold 9.56 electrons, and dxy + dx²−y² − (dxz + dyz)/2 − dz² is 0.00, with z along the axis of Vzz. These counts move charge from anions to cations, so they compare only between sites with like neighbours, and to about 0.03 electron. A positive imbalance makes Vzz more positive, but uneven p orbitals, which aren't counted, often outweigh it.", "The isomer shift is against a source in Pt, from the density at the nucleus by a straight line that is fitted to the measured shifts of 12 sites. It misses those by nearly a fifth of their range, so the shift isn't given as a value.", "The remaining notes are on the crystal's structure and ground state.", "The crystal lies 6 meV per atom above another structure of this formula, one built by analogy with a form of SrPdGa₃, in space group Cmcm."]}, "run_times": {"this_property": ["r²SCAN single point with electric field gradients (5 atoms, 4,000 k-points): 62 s on 4 vCPUs (Intel Xeon).", "r²SCAN single point with electric field gradients on a coarser k-mesh as a check (5 atoms, 1,728 k-points): 56 s on 4 vCPUs (Intel Xeon).", "r²SCAN single point (5 atoms, 864 k-points): 20 s on 4 vCPUs (AMD EPYC).", "Together these used 9.2 vCPU-minutes."]}}